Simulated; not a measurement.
{"series": "A radical breaks one of a surface atom's bonds (the etchant: H; the surface: Si₀.₅Ge₀.₅(100)-(2×1), with one H on each dimer atom; the site: 2; the atom's end groups at first: H; the atom that the radical attacks: the reacting one; the kind of bond: one to the solid; the earlier steps' gas: H₂)", "what_changes": "the number of earlier steps on that atom, and where an atom has unlike bonds the one that breaks", "about": "These values are gathered from the members' own records, and the series may have further members that aren't given here. A pair of members is compared in the methods that have both. The methods disagree on it if two put it in opposite orders, each by more than any stated margin, and it's otherwise too close to tell if one is within that margin. Signs are counted likewise. A percentage is null where the mean size is within the margin. Agreement between methods doesn't show that they're right.", "quantities": [{"quantity": "the largest rise on the whole way from the reactants to the products, any desorption included, in eV", "methods_and_checks": [{"for": ["0, (*Ge)(*GeH)(*Si)SiH, bond to *GeH (a dimer bond)", "1, (*Ge)(*Si)SiH₂, bond to *Ge (a back bond)"], "about": "Plane-wave PAW DFT on slabs in the DFT code, with no zero-point terms. A learned potential proposed the structures, r²SCAN+rVV10 converged them, and any other method is a single point on those. For five abstractions of H from silanes and germane by H or Br atoms in the gas, whose measured activation energies are 0.03 to 0.22 eV, r²SCAN+rVV10 and HSE06-D3(BJ) gave no barrier, and CCSD(T) on r²SCAN+rVV10's paths was 67% too low, so all missed our mark. The highest step of one atom's removal didn't predict the measured activation energies of eight whole etches of Si and SiO₂, and missed our mark. Three of those, all by halogens or their atoms, had a stage for which no path to a stable product was found, and the other five were off by 0.8 eV on average (about 80%). RPBE has no dispersion term, so can put a state that dispersion binds, as it does a large adsorbed molecule, far too high. The methods' agreement is therefore also counted without it. A value “on a cluster” is a hybrid's on the slab, corrected to the named method on a cluster that is cut from it, and so isn't independent of that hybrid's."}, {"for": ["2, (*Si)SiH₃, bond to *Si (a back bond)"], "about": "Plane-wave PAW DFT on slabs in the DFT code, with no zero-point terms. A learned potential proposed the structures, r²SCAN+rVV10 converged them, and any other method is a single point on those. For five abstractions of H from silanes and germane by H or Br atoms in the gas, whose measured activation energies are 0.03 to 0.22 eV, r²SCAN+rVV10 and HSE06-D3(BJ) gave no barrier, and CCSD(T) on r²SCAN+rVV10's paths was 67% too low, so all missed our mark. The highest step of one atom's removal didn't predict the measured activation energies of eight whole etches of Si and SiO₂, and missed our mark. Three of those, all by halogens or their atoms, had a stage for which no path to a stable product was found, and the other five were off by 0.8 eV on average (about 80%). RPBE has no dispersion term, so can put a state that dispersion binds, as it does a large adsorbed molecule, far too high. The methods' agreement is therefore also counted without it."}], "members": [{"member": "0, (*Ge)(*GeH)(*Si)SiH, bond to *GeH (a dimer bond)", "note": "No saddle was found. Its own record lists a doubt. A search for the etchant's first reaction there has a record of its own. Its path was found by leading the etchant in along one line, and a free one may react elsewhere first.", "r²SCAN+rVV10": 0.0}, {"member": "1, (*Ge)(*Si)SiH₂, bond to *Ge (a back bond)", "note": "No saddle was found. Its own record lists a doubt. A search for the etchant's first reaction there has a record of its own. Its path was found by leading the etchant in along one line, and a free one may react elsewhere first.", "r²SCAN+rVV10": 0.0}, {"member": "2, (*Si)SiH₃, bond to *Si (a back bond)", "note": "No saddle was found. Its own record lists a doubt. Earlier steps left its group in a pit, and the value includes the relief of any strain there.", "r²SCAN+rVV10": 0.24, "HSE06-D3(BJ)": 0.36, "rev-vdW-DF2": 0.25, "RPBE": 0.0}]}, {"quantity": "the reaction energy, in eV", "methods_and_checks": [{"for": ["0, (*Ge)(*GeH)(*Si)SiH, bond to *GeH (a dimer bond)", "1, (*Ge)(*Si)SiH₂, bond to *Ge (a back bond)"], "about": "Plane-wave PAW DFT on slabs in the DFT code, with no zero-point terms. A learned potential proposed the structures, r²SCAN+rVV10 converged them, and any other method is a single point on those. For five abstractions of H from silanes and germane by H or Br atoms in the gas, whose measured activation energies are 0.03 to 0.22 eV, r²SCAN+rVV10 and HSE06-D3(BJ) gave no barrier, and CCSD(T) on r²SCAN+rVV10's paths was 67% too low, so all missed our mark. The highest step of one atom's removal didn't predict the measured activation energies of eight whole etches of Si and SiO₂, and missed our mark. Three of those, all by halogens or their atoms, had a stage for which no path to a stable product was found, and the other five were off by 0.8 eV on average (about 80%). RPBE has no dispersion term, so can put a state that dispersion binds, as it does a large adsorbed molecule, far too high. The methods' agreement is therefore also counted without it. A value “on a cluster” is a hybrid's on the slab, corrected to the named method on a cluster that is cut from it, and so isn't independent of that hybrid's."}, {"for": ["2, (*Si)SiH₃, bond to *Si (a back bond)"], "about": "Plane-wave PAW DFT on slabs in the DFT code, with no zero-point terms. A learned potential proposed the structures, r²SCAN+rVV10 converged them, and any other method is a single point on those. For five abstractions of H from silanes and germane by H or Br atoms in the gas, whose measured activation energies are 0.03 to 0.22 eV, r²SCAN+rVV10 and HSE06-D3(BJ) gave no barrier, and CCSD(T) on r²SCAN+rVV10's paths was 67% too low, so all missed our mark. The highest step of one atom's removal didn't predict the measured activation energies of eight whole etches of Si and SiO₂, and missed our mark. Three of those, all by halogens or their atoms, had a stage for which no path to a stable product was found, and the other five were off by 0.8 eV on average (about 80%). RPBE has no dispersion term, so can put a state that dispersion binds, as it does a large adsorbed molecule, far too high. The methods' agreement is therefore also counted without it."}], "members": [{"member": "0, (*Ge)(*GeH)(*Si)SiH, bond to *GeH (a dimer bond)", "note": "Its own record lists a doubt. A search for the etchant's first reaction there has a record of its own.", "r²SCAN+rVV10": -1.48, "HSE06-D3(BJ)": -1.41, "rev-vdW-DF2": -1.58, "RPBE": -1.32, "ωB97M-V on a cluster": -1.53}, {"member": "1, (*Ge)(*Si)SiH₂, bond to *Ge (a back bond)", "note": "Its own record lists a doubt. A search for the etchant's first reaction there has a record of its own.", "r²SCAN+rVV10": -1.18, "CCSD(T) on a cluster": -1.12, "HSE06-D3(BJ)": -1.1, "rev-vdW-DF2": -1.32, "RPBE": -1.1, "ωB97M-V on a cluster": -1.21}, {"member": "2, (*Si)SiH₃, bond to *Si (a back bond)", "note": "Its own record lists a doubt. Earlier steps left its group in a pit, and the value includes the relief of any strain there.", "r²SCAN+rVV10": -1.41, "HSE06-D3(BJ)": -1.17, "rev-vdW-DF2": -1.53, "RPBE": -1.98}], "agreement": {"margin": 0.03, "all methods but RPBE and ωB97M-V on a cluster and CCSD(T) on a cluster": {"on_each_member's_sign": {"agree": 3, "disagree": 0}, "on_each_pair's_order": {"agree": 3, "disagree": 0}}, "all methods": {"on_each_member's_sign": {"agree": 3, "disagree": 0}, "on_each_pair's_order": {"agree": 2, "disagree": 1}}, "HSE06-D3(BJ) against r²SCAN+rVV10": {"on_each_member's_sign": {"agree": 3, "disagree": 0}, "on_each_pair's_order": {"agree": 3, "disagree": 0}, "mean_difference": 0.13, "mean_absolute_difference_as_percent_of_the_mean_size": 9.6, "mean_absolute_difference_in_changes_between_members_as_percent_of_their_mean_size": 56.7}, "rev-vdW-DF2 against r²SCAN+rVV10": {"on_each_member's_sign": {"agree": 3, "disagree": 0}, "on_each_pair's_order": {"agree": 3, "disagree": 0}, "mean_difference": -0.12, "mean_absolute_difference_as_percent_of_the_mean_size": 8.8, "mean_absolute_difference_in_changes_between_members_as_percent_of_their_mean_size": 13.3}, "RPBE against r²SCAN+rVV10": {"on_each_member's_sign": {"agree": 3, "disagree": 0}, "on_each_pair's_order": {"agree": 2, "disagree": 1}, "mean_difference": -0.11, "mean_absolute_difference_as_percent_of_the_mean_size": 19.9, "mean_absolute_difference_in_changes_between_members_as_percent_of_their_mean_size": 243.3}, "ωB97M-V on a cluster against r²SCAN+rVV10": {"on_each_member's_sign": {"agree": 2, "disagree": 0}, "on_each_pair's_order": {"agree": 1, "disagree": 0}, "mean_difference": -0.04, "mean_absolute_difference_as_percent_of_the_mean_size": 3.0, "mean_absolute_difference_in_changes_between_members_as_percent_of_their_mean_size": 6.7}}}]}